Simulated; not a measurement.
{"material": "amorphous B₄₆Si₄₀C₁₄ at 2.492 g/cm³", "nominal_atomic_percent": {"B": 46.0, "C": 14.0, "Si": 40.0}, "how_its_cells_were_made": "Learned potentials (NEPs) cooled 6 melts of about 100 atoms (starting temperature 2900 to 3400 K) at 6.3 to 110 K/ps, at the stated density. Of several coolings of each, the amorphous one of lowest energy was annealed by the learned potential PET-MAD. The amorphous ones were 5 from NEP89 and 1 from the NEP fitted to PBEsol. VASP, in r²SCAN+rVV10 without spin, then relaxed each glass's atoms at 0 K. Springs hindered gas molecules from forming while it was hot. The density is an input. So fast a quench leaves far more dangling bonds than a real film has, and the composition may really crystallise or unmix.", "cell": "Number 2 of 6. One cell's values scatter about the glass's.", "atoms_in_the_cell": {"B": 46, "C": 14, "Si": 40}, "structure": {"method": "A learned potential's quench, last relaxed in r²SCAN+rVV10 by our DFT code.", "cubic_cell_side_angstrom": 10.603, "positions_angstrom": {"B": [[8.08, 1.84, 3.18], [4.84, 10.12, 0.2], [5.7, 6.36, 8.69], [7.1, 6.45, 9.98], [4.88, 4.91, 3.96], [5.05, 4.02, 0.63], [7.79, 5.34, 0.7], [4.42, 5.18, 9.79], [0.83, 9.04, 0.92], [9.84, 4.79, 4.03], [4.48, 10.02, 6.12], [4.44, 9.24, 1.6], [5.05, 3.54, 9.54], [7.15, 5.46, 8.36], [3.78, 7.64, 2.34], [8.25, 5.02, 9.64], [6.32, 2.93, 0.15], [2.1, 7.7, 8.52], [7.97, 3.67, 0.18], [2.76, 10.32, 2.42], [6.38, 4.49, 3.15], [1.8, 5.12, 0.41], [6.84, 0.85, 8.65], [5.95, 5.73, 0.87], [1.27, 9.8, 7.1], [0.29, 5.99, 0.5], [3.89, 9.16, 3.16], [6.64, 4.22, 1.4], [5.5, 4.68, 8.24], [9.42, 7.56, 8.26], [0.21, 9.97, 3.12], [9.33, 9.79, 2.13], [9.62, 7.54, 6.52], [4.31, 10.21, 4.44], [1.27, 2.73, 5.82], [0.33, 4.08, 5.3], [1.68, 7.09, 0.72], [2.05, 8.13, 3.22], [2.75, 1.42, 2.01], [9.4, 8.7, 0.86], [3.66, 9.25, 8.23], [0.05, 7.58, 0.64], [4.78, 6.13, 5.22], [9.2, 4.32, 5.78], [1.32, 9.28, 5.47], [6.88, 7.73, 3.53]], "C": [[0.24, 10.16, 4.65], [1.44, 9.43, 2.38], [5.4, 6.56, 10.24], [1.86, 4.12, 1.56], [2.07, 9.3, 8.38], [4.18, 8.7, 6.85], [0.71, 5.36, 4.46], [4.66, 9.35, 9.41], [1.93, 8.03, 4.8], [3.51, 4.31, 3.62], [2.36, 6.95, 2.19], [2.84, 5.54, 9.87], [1.99, 6.67, 7.25], [2.58, 7.11, 9.92]], "Si": [[8.19, 8.18, 9.85], [8.33, 5.96, 6.76], [9.34, 9.09, 5.01], [9.37, 5.94, 1.86], [0.81, 0.78, 5.94], [4.16, 1.47, 3.71], [9.9, 9.4, 7.45], [8.71, 0.8, 7.89], [10.12, 5.81, 9.24], [1.38, 10.2, 9.91], [6.08, 2.54, 5.89], [3.13, 3.13, 5.08], [9.77, 2.84, 3.32], [5.9, 9.47, 3.33], [3.28, 7.33, 5.96], [9.63, 2.44, 0.41], [0.07, 1.49, 9.11], [8.33, 0.79, 1.39], [6.52, 9.53, 8.95], [7.86, 5.13, 4.35], [0.78, 6.81, 5.72], [6.63, 7.05, 5.37], [4.75, 4.39, 6.35], [1.72, 5.18, 8.35], [0.98, 2.52, 1.87], [7.96, 10.53, 3.63], [4.18, 7.93, 10.54], [8.78, 7.95, 2.98], [2.02, 5.31, 3.07], [5.53, 6.51, 2.75], [5.78, 7.89, 7.39], [8.25, 2.78, 6.65], [3.73, 2.17, 8.8], [7.15, 3.34, 8.78], [5.2, 0.96, 7.34], [3.56, 3.39, 1.9], [6.28, 2.54, 3.6], [6.4, 0.93, 0.07], [3.21, 0.85, 0.1], [1.64, 2.88, 7.86]]}}, "density": {"method": "It's an input.", "g_per_cm3": 2.49}, "pressure": {"method": "The static pressure at that density, in r²SCAN+rVV10 by our DFT code.", "known_error": "It was within 1.5 GPa of VASP's in 19 films. It depends on the quench, and isn't a prediction of a deposited film's stress.", "gpa": -1.7}, "thermal_conductivity": {"method": "Calculated by the harmonic theory of Allen and Feldman, in r²SCAN+rVV10 without spin, by our plane-wave PAW DFT code. That relaxed the cell's atoms again at its volume, to 0.003 eV/Å, and found its force constants by perturbation theory, at 500 eV and the k-point (¼, ¼, ¼). They were interpolated to 4×4×4 wavevectors. The long-ranged forces of the Born charges are left out in this cell, where the filled and empty levels at that k-point, which may be a defect's, lie within 0.5 eV, and the levels there are smeared by 0.05 eV. A mode's diffusivity sums its couplings to the others by the heat flux, and we gave that sum's delta function a Gaussian's standard deviation of 1.5 meV, which is four spacings of the lower half of the modes. The modes have Bose–Einstein statistics, and the structure is frozen at every temperature. Anharmonicity, the long free paths of sound waves, any electrons' heat and a film's interfaces are left out.", "known_error": "It failed its check, and can read far too low. For 17 films of silicon nitride, silicon and carbon at room temperature, it gave a median 0.7 of the measured value, and 0.4 to 1.0 for eight in ten. It told them apart no better than one constant does. Hydrogenated silicon came out at a third of the measured value, and a bulk diamond-like carbon at under a tenth. Three carbon films read 0.8 to 1.5 at room temperature, and 0.4 to 0.9 at 100 K.", "cautions": ["Some of these results are doubtful; see the notes after them."], "at_300_k_w_per_m_k": 0.911, "along_x_y_and_z_at_300_k_w_per_m_k": [0.88, 0.872, 0.98], "by_temperature_w_per_m_k": {"100 K": 0.418, "150 K": 0.622, "200 K": 0.758, "250 K": 0.849, "300 K": 0.911, "400 K": 0.985, "500 K": 1.03, "600 K": 1.05}, "notes_on_the_results": {"cautions": ["In this cell, halving or doubling the Gaussian changes the value at 100 K by 13%."]}}, "run_times": ["r²SCAN+rVV10 relaxation, perturbation theory and Allen–Feldman sums in our DFT code (100 atoms): 375 s on 16 vCPUs (AMD EPYC)."]}